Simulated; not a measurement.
{"formula": "C14H23NOSi", "space_group": "P-1", "property": "electric field gradients and quadrupole couplings", "method": {"name": "r²SCAN+rVV10", "program": "dft", "known_error": "In our tests on 74 crystals, 83 quadrupole couplings of various elements lay typically 10% from the measured ones, and within 25% four times in five, though small ones can be far off."}, "notes": ["The gradients are for atoms at rest. Vzz is the tensor's principal value of largest size. A coupling is the size of eQVzz/h, for the isotope's tabulated quadrupole moment Q (Stone, IAEA, INDC(NDS)-0833, 2021). A site's number counts its element's sites in the structure's order.", "Our tests had no ²H, and no ¹⁴N in a molecule. Where water or a CH₃, NH₃ or NH₄ group turns, a measured coupling is an average, and can be far smaller.", "The remaining notes are on the crystal's structure and ground state.", "In a crystal of molecules, the gap in r²SCAN+rVV10 was typically 35 to 45% narrower than by G₀W₀ in our tests."], "caution": "Some of these results are doubtful; see the notes after them.", "structure": {"cell": {"a": 6.55, "b": 9.323, "c": 12.055, "alpha": 107.31, "beta": 102.81, "gamma": 98.02}, "sites": [["N", "2i", 0.1533, 0.2709, 0.0158], ["H", "2i", -0.0052, 0.3626, 0.4956], ["H", "2i", 0.0172, 0.155, 0.3271], ["H", "2i", 0.0606, 0.8747, 0.4504], ["H", "2i", 0.0814, 0.9413, 0.8315], ["H", "2i", 0.134, 0.5388, 0.1579], ["H", "2i", 0.1323, 0.4697, 0.3417], ["H", "2i", 0.1239, 0.2256, 0.2254], ["H", "2i", 0.1703, 0.6588, 0.8501], ["H", "2i", 0.2053, 0.1741, 0.5425], ["H", "2i", 0.201, 0.1067, 0.7267], ["H", "2i", 0.259, 0.6651, 0.3823], ["H", "2i", 0.2395, 0.9253, 0.0278], ["H", "2i", 0.2465, 0.6013, 0.6467], ["H", "2i", 0.2587, 0.5556, 0.9449], ["H", "2i", 0.3871, 0.4569, 0.5974], ["H", "2i", 0.3613, 0.9525, 0.6168], ["H", "2i", 0.4471, 0.09, 0.1085], ["H", "2i", 0.4356, 0.7754, 0.6067], ["H", "2i", 0.461, 0.1082, 0.4687], ["H", "2i", 0.4584, 0.3448, 0.8761], ["H", "2i", 0.4894, 0.9065, 0.1081], ["H", "2i", 0.4884, 0.4186, 0.178], ["H", "2i", 0.4919, 0.6987, 0.2661], ["Si", "2i", 0.2758, 1.008, 0.248], ["C", "2i", -0.0186, 0.4281, 0.7916], ["C", "2i", 0.0118, 0.2666, 0.7926], ["C", "2i", 0.0571, 0.3695, 0.5896], ["C", "2i", 0.063, 0.1215, 0.2427], ["C", "2i", 0.105, 0.5825, 0.3403], ["C", "2i", 0.0905, 0.2112, 0.5926], ["C", "2i", 0.0923, 0.2717, 0.9185], ["C", "2i", 0.1788, 0.2197, 0.7236], ["C", "2i", 0.1967, 0.5454, 0.85], ["C", "2i", 0.2709, 0.488, 0.6484], ["C", "2i", 0.3715, 0.9788, 0.1105], ["C", "2i", 0.3587, 0.4972, 0.7798], ["C", "2i", 0.392, 0.3388, 0.7826], ["C", "2i", 0.5052, 0.1057, 0.3861], ["O", "2i", 0.1884, 0.8391, 0.2624]], "relaxed_in": "r²SCAN+rVV10", "starting_structure": "a measured one from the Crystallography Open Database"}, "values": {"sites": {"N": {"Vzz_1e21_V_per_m2": -8.35, "asymmetry": 0.07, "Vzz_axis": "towards a neighbouring C", "isotope": "14N", "quadrupole_coupling_size_MHz": 4.13, "highest_NQR_line_MHz": 3.17}, "H1": {"Vzz_1e21_V_per_m2": 2.74, "asymmetry": 0.0, "isotope": "2H", "quadrupole_coupling_size_MHz": 0.189, "highest_NQR_line_MHz": 0.142}, "H2": {"Vzz_1e21_V_per_m2": 2.87, "asymmetry": 0.03, "isotope": "2H", "quadrupole_coupling_size_MHz": 0.198, "highest_NQR_line_MHz": 0.15}, "H3": {"Vzz_1e21_V_per_m2": 2.76, "asymmetry": 0.02, "isotope": "2H", "quadrupole_coupling_size_MHz": 0.191, "highest_NQR_line_MHz": 0.144}, "H4": {"Vzz_1e21_V_per_m2": 2.84, "asymmetry": 0.03, "isotope": "2H", "quadrupole_coupling_size_MHz": 0.196, "highest_NQR_line_MHz": 0.149}, "H5": {"Vzz_1e21_V_per_m2": 2.69, "asymmetry": 0.02, "isotope": "2H", "quadrupole_coupling_size_MHz": 0.186, "highest_NQR_line_MHz": 0.141}, "H6": {"Vzz_1e21_V_per_m2": 2.74, "asymmetry": 0.02, "isotope": "2H", "quadrupole_coupling_size_MHz": 0.19, "highest_NQR_line_MHz": 0.143}, "H7": {"Vzz_1e21_V_per_m2": 2.82, "asymmetry": 0.02, "isotope": "2H", "quadrupole_coupling_size_MHz": 0.195, "highest_NQR_line_MHz": 0.147}, "H8": {"Vzz_1e21_V_per_m2": 2.74, "asymmetry": 0.01, "isotope": "2H", "quadrupole_coupling_size_MHz": 0.189, "highest_NQR_line_MHz": 0.142}, "H9": {"Vzz_1e21_V_per_m2": 2.76, "asymmetry": 0.02, "isotope": "2H", "quadrupole_coupling_size_MHz": 0.191, "highest_NQR_line_MHz": 0.144}, "H10": {"Vzz_1e21_V_per_m2": 2.71, "asymmetry": 0.03, "isotope": "2H", "quadrupole_coupling_size_MHz": 0.187, "highest_NQR_line_MHz": 0.142}, "H11": {"Vzz_1e21_V_per_m2": 2.76, "asymmetry": 0.02, "isotope": "2H", "quadrupole_coupling_size_MHz": 0.191, "highest_NQR_line_MHz": 0.144}, "H12": {"Vzz_1e21_V_per_m2": 2.87, "asymmetry": 0.02, "isotope": "2H", "quadrupole_coupling_size_MHz": 0.198, "highest_NQR_line_MHz": 0.15}, "H13": {"Vzz_1e21_V_per_m2": 2.74, "asymmetry": 0.01, "isotope": "2H", "quadrupole_coupling_size_MHz": 0.19, "highest_NQR_line_MHz": 0.143}, "H14": {"Vzz_1e21_V_per_m2": 2.72, "asymmetry": 0.02, "isotope": "2H", "quadrupole_coupling_size_MHz": 0.188, "highest_NQR_line_MHz": 0.142}, "H15": {"Vzz_1e21_V_per_m2": 2.71, "asymmetry": 0.01, "isotope": "2H", "quadrupole_coupling_size_MHz": 0.188, "highest_NQR_line_MHz": 0.141}, "H16": {"Vzz_1e21_V_per_m2": 2.89, "asymmetry": 0.03, "isotope": "2H", "quadrupole_coupling_size_MHz": 0.199, "highest_NQR_line_MHz": 0.151}, "H17": {"Vzz_1e21_V_per_m2": 2.85, "asymmetry": 0.02, "isotope": "2H", "quadrupole_coupling_size_MHz": 0.197, "highest_NQR_line_MHz": 0.148}, "H18": {"Vzz_1e21_V_per_m2": 2.87, "asymmetry": 0.03, "isotope": "2H", "quadrupole_coupling_size_MHz": 0.198, "highest_NQR_line_MHz": 0.15}, "H19": {"Vzz_1e21_V_per_m2": 2.89, "asymmetry": 0.03, "isotope": "2H", "quadrupole_coupling_size_MHz": 0.2, "highest_NQR_line_MHz": 0.151}, "H20": {"Vzz_1e21_V_per_m2": 2.71, "asymmetry": 0.02, "isotope": "2H", "quadrupole_coupling_size_MHz": 0.187, "highest_NQR_line_MHz": 0.141}, "H21": {"Vzz_1e21_V_per_m2": 2.87, "asymmetry": 0.03, "isotope": "2H", "quadrupole_coupling_size_MHz": 0.198, "highest_NQR_line_MHz": 0.15}, "H22": {"Vzz_1e21_V_per_m2": 2.66, "asymmetry": 0.0, "isotope": "2H", "quadrupole_coupling_size_MHz": 0.184, "highest_NQR_line_MHz": 0.138}, "H23": {"Vzz_1e21_V_per_m2": 2.7, "asymmetry": 0.02, "isotope": "2H", "quadrupole_coupling_size_MHz": 0.187, "highest_NQR_line_MHz": 0.141}, "Si": {"Vzz_1e21_V_per_m2": 5.41, "asymmetry": 0.09}, "C1": {"Vzz_1e21_V_per_m2": 1.1, "asymmetry": 0.52}, "C2": {"Vzz_1e21_V_per_m2": 3.31, "asymmetry": 0.92}, "C3": {"Vzz_1e21_V_per_m2": -0.29, "asymmetry": 0.38}, "C4": {"Vzz_1e21_V_per_m2": -1.14, "asymmetry": 0.15}, "C5": {"Vzz_1e21_V_per_m2": -0.63, "asymmetry": 0.64}, "C6": {"Vzz_1e21_V_per_m2": -0.54, "asymmetry": 0.86}, "C7": {"Vzz_1e21_V_per_m2": -3.95, "asymmetry": 0.02}, "C8": {"Vzz_1e21_V_per_m2": 0.93, "asymmetry": 0.27}, "C9": {"Vzz_1e21_V_per_m2": 0.5, "asymmetry": 0.97}, "C10": {"Vzz_1e21_V_per_m2": 0.23, "asymmetry": 0.96}, "C11": {"Vzz_1e21_V_per_m2": -1.13, "asymmetry": 0.13}, "C12": {"Vzz_1e21_V_per_m2": -0.63, "asymmetry": 0.04}, "C13": {"Vzz_1e21_V_per_m2": 0.58, "asymmetry": 0.86}, "C14": {"Vzz_1e21_V_per_m2": -1.26, "asymmetry": 0.09}, "O": {"Vzz_1e21_V_per_m2": 17.0, "asymmetry": 0.37, "isotope": "17O", "quadrupole_coupling_size_MHz": 10.5, "highest_NQR_line_MHz": 3.07}}}, "ground_state": {"method": "r²SCAN+rVV10", "program": "dft", "energy_above_hull_meV_per_atom": 148, "magnetic_order": "none"}, "notes_on_the_results": {"notes": ["By Löwdin's projections, N's p orbital along the axis of Vzz holds 1.49 electrons, and the two across it 1.11 each on average. These counts move charge from anions to cations, so they compare only between sites with like neighbours, and to about 0.03 electron. In our tests such counts followed large changes of a gradient, but not always those of about 10%.", "Where the asymmetry is near 1, Vzz's sign and axis say little.", "The remaining notes are on the crystal's structure and ground state.", "Its volume ends 7% smaller than in the measured structure from which it began. The calculation leaves out thermal and zero-point expansion."]}, "run_times": {"this_property": ["r²SCAN+rVV10 single point with electric field gradients (80 atoms, 72 k-points): 26 s on 16 vCPUs (AMD EPYC).", "r²SCAN+rVV10 single point (80 atoms, 72 k-points): 50 s on 16 vCPUs (AMD EPYC).", "Together these used 20 vCPU-minutes."]}}